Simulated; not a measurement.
{"formula": "ZnS2O6Cl2", "space_group": "P-3", "property": "band gap under pressure", "method": {"name": "r²SCAN+rVV10, from cells of slightly less and more volume with the shape and atoms relaxed, at 0 K", "program": "dft", "known_error": "In our tests of r²SCAN on nine mostly stiff crystals without moments, the gap's dE/d ln V was on average 1.0 eV from the measured one and its dE/dP 7 meV per GPa, though a soft crystal's error per GPa can be many times that."}, "notes": ["Its molecules, chains or layers are only weakly bound to one another, so the modulus, and any slope per GPa, is rough.", "The remaining notes are on the crystal's structure and ground state.", "The gap in r²SCAN+rVV10 is typically 20 to 30% too narrow, by our tests."], "caution": "Some of these results are doubtful; see the notes after them.", "values": {"gap_slope_with_pressure_meV_per_GPa": 89.3, "gap_slope_with_log_volume_eV": -1.11, "least_direct_gap_slope_with_log_volume_eV": null, "hydrostatic_bulk_modulus_GPa": 12.4}, "structure": {"cell": {"a": 4.882, "c": 9.57}, "sites": [["Zn", "1a", 0, 0, 0], ["S", "2d", "1/3", "2/3", 0.166], ["Cl", "2d", "1/3", "2/3", 0.3777], ["O", "6g", 0.0586, 0.3668, 0.1278]], "relaxed_in": "r²SCAN+rVV10", "starting_structure": "a guess, made by putting other elements into another crystal's structure, and relaxing or resizing it with learned potentials"}, "ground_state": {"method": "r²SCAN+rVV10", "program": "dft", "energy_above_hull_meV_per_atom": 0, "band_gap_eV": 4.78, "magnetic_order": "none"}, "notes_on_the_results": {"notes": ["With 2% less and more volume (steps of 0.02 in ln V), and the shape and atoms relaxed, the pressure changes by +0.28 and −0.22 GPa, which is a bulk modulus of 12.4 GPa. Each 1% of volume changes a by 0.22% and c by 0.57%.", "The r²SCAN+rVV10 gap changes by +26 meV when squeezed and by −19 meV when stretched, so dE/d ln V is −1.11 eV and dE/dP is 89.3 meV per GPa.", "The least direct gap changes by +9 meV when squeezed and by −20 meV when stretched. Those make no single slope. The squeezed side alone gives a dE/d ln V of −0.43 eV and the stretched side −0.99, and neither counts as a result."]}, "run_times": {"this_property": ["r²SCAN+rVV10 relaxation in a fixed cell, 5 runs (11 atoms, 243 k-points): from 6 s (1 step) to 14 s (6 steps) on 16 vCPUs (Intel Xeon), summing to 54 s.", "r²SCAN+rVV10 single point with band energies, 3 runs (11 atoms, 75 k-points, bands at 40 k-points): 9 to 13 s each on 4 vCPUs (Intel Xeon), summing to 34 s.", "Together these used 17 vCPU-minutes."]}}